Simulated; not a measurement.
{"formula": "Rb3Ti3P7S25", "space_group": "P6_3", "property": "refractive index and optical absorption", "method": {"name": "r²SCAN+rVV10 by independent particles, moved to HSE06's gap, without excitons, local fields, phonons or spin–orbit coupling", "program": "dft", "known_error": "In our tests on 54 crystals with direct gaps over 1.2 eV, it missed the refractive index measured below the gap by 3% on average, while Abbe numbers were about a quarter too high, and absorption near the edge was often only half the measured."}, "notes": ["The onsets share the error of HSE06's gap. In our tests on 150 semiconductors to which it gave 1 to 4 eV, HSE06 missed the measured gap by 0.3 eV on average, and was up to about 1 eV too narrow in ionic ones.", "The remaining notes are on the crystal's structure and ground state.", "The gap in r²SCAN+rVV10 is typically 20 to 30% too narrow, by our tests."], "structure": {"cell": {"a": 18.299, "c": 6.825}, "sites": [["Rb", "6c", 0.1222, 0.5161, 0], ["Ti", "6c", 0.082, 0.7734, 0.6086], ["P", "2b", "1/3", "2/3", 0.5024], ["P", "6c", 0.0632, 0.2588, 0.3896], ["P", "6c", 0.1308, 0.6374, 0.5053], ["S", "2b", "1/3", "2/3", 0.7875], ["S", "6c", 0.0629, 0.8198, 0.9222], ["S", "6c", 0.0673, 0.8704, 0.3979], ["S", "6c", 0.07, 0.3163, 0.1271], ["S", "6c", 0.0742, 0.6838, 0.3272], ["S", "6c", 0.085, 0.5151, 0.5074], ["S", "6c", 0.1181, 0.3471, 0.6039], ["S", "6c", 0.138, 0.6908, 0.772], ["S", "6c", 0.2542, 0.7028, 0.3604]], "relaxed_in": "r²SCAN+rVV10", "starting_structure": "a calculated one from the Open Quantum Materials Database"}, "values": {"refractive_index_at_long_wavelengths": 2.29, "electronic_permittivity": 5.24, "refractive_index_at_589_nm": 2.51, "refractive_index_at_589_nm_by_polarisation": {"across c": 2.52, "along c": 2.48}, "birefringence_at_long_wavelengths": 0.051, "birefringence_at_589_nm": 0.04, "abbe_number": null, "onset_of_direct_absorption_at_1_per_μm_eV": 2.35, "onset_above_band_gap_eV": 0.05, "onset_of_direct_absorption_at_10_per_μm_eV": 2.81, "direct_absorption_at_589_nm_per_μm": 0, "efficiency_of_an_ideal_solar_cell_0.5_μm_thick_by_direct_absorption_percent": 14.7}, "ground_state": {"method": "r²SCAN+rVV10", "program": "dft", "energy_above_hull_meV_per_atom": 0, "magnetic_order": "none"}, "notes_on_the_results": {"notes": ["Every transition is moved up by 0.78 eV, which makes the least direct gap 2.30 eV, as in HSE06. That is also its band gap.", "The transition across r²SCAN+rVV10's least direct gap, at Γ, is weak: its Kane energy 2|p|²/m is 0.10 eV, as a mean over polarisations (0.00 across c and 0.31 along c). The first transition at that point whose mean Kane energy is 1 eV or more lies 0.64 eV higher.", "Some polarisation reaches 1 per μm at 2.31 eV, and at 2.41 eV all of them do, a spread of 0.11 eV. By axis, it is first reached at 2.41 eV across c and 2.31 eV along c.", "Up to 9 eV, the mean ε₂, smoothed by 0.1 eV, has peaks of 4.5 at 3.2 eV, 5.7 at 5.9 eV and 5.1 at 7.6 eV.", "The mean index rises by 0.2886 from 656 to 486 nm, for an Abbe number of 5.2, which doesn't count, since the crystal absorbs at or near those wavelengths.", "Sunlight (AM1.5G) offers 8.9 mA/cm² above the band gap of 2.30 eV, of which a film 500 nm thick on a mirror, with no reflection at its front, absorbs 8.0. With only the radiative loss of a perfect absorber with that gap, a film's efficiency would be 14.7%."]}, "run_times": {"this_property": ["HSE06 single point with band energies (76 atoms, 3 k-points, bands at 6 k-points): 4.6 min on 32 vCPUs (Intel Xeon).", "r²SCAN+rVV10 single point with independent-particle optics (76 atoms, 16 k-points, 632 bands, k·p interpolation between the k-points): 6.1 min on 16 vCPUs (Intel Xeon).", "r²SCAN+rVV10 single point with independent-particle optics (76 atoms, 16 k-points, 1 k-point for the optics, 162 empty bands): 3.0 min on 16 vCPUs (Intel Xeon).", "Together these used 4.9 vCPU-hours."]}}